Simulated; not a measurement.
{"formula": "Ag5SbS4", "space_group": "Cmc2_1", "property": "relaxed structure and ground state", "method": {"name": "optB88-vdW", "program": "VASP 6.6.1", "in_general": "The crystal is relaxed with density functional theory in VASP, a plane-wave PAW code, using optB88-vdW, a nonlocal van der Waals functional, with spin. DFT starts from a learned potential's guess (PET-MAD or PET-OMat) where that lies near the starting structure, and from the starting structure too where the guess goes far. A few collinear magnetic orders are tried wherever a moment survives, and the relaxation keeps the starting symmetry unless such an order lowers it. All this is at 0 K, for perfectly ordered crystals, without zero-point energy, spin–orbit coupling or a Hubbard U. VASP gives the energies, forces and stresses, and our own optimiser moves the atoms and the cell, with the stress corrected for the finite cutoff."}, "structure": {"cell": {"a": 7.855, "b": 12.391, "c": 8.797}, "sites": [["Ag", "4a", 0, 0.1421, 0], ["Ag", "8b", 0.1928, 0.0605, 0.3386], ["Ag", "8b", 0.182, 0.3767, 0.1571], ["Sb", "4a", 0, 0.3257, 0.5663], ["S", "4a", 0, 0.03, 0.6462], ["S", "4a", 0, 0.4843, 0.9656], ["S", "8b", 0.2334, 0.2657, 0.3948]], "relaxed_in": "optB88-vdW", "starting_structure": "a measured one from the Crystallography Open Database", "before_relaxation": {"space_group": "Cmc2_1", "cell": {"a": 7.833, "b": 12.458, "c": 8.527}, "sites": [["Ag", "4a", 0, 0.1451, 0], ["Ag", "8b", 0.1861, 0.0648, 0.3393], ["Ag", "8b", 0.1856, 0.3769, 0.1554], ["Sb", "4a", 0, 0.3309, 0.5687], ["S", "4a", 0, 0.0276, 0.6461], ["S", "4a", 0, 0.4858, 0.964], ["S", "8b", 0.2294, 0.267, 0.4008]]}}, "values": {"volume_Å3_per_atom": 21.41, "density_g_per_cm3": 6.12, "formation_energy_eV_per_atom": -0.134, "band_gap_eV": 0.67, "least_direct_gap_eV": 0.67, "magnetic_order": "none"}, "measured": ["Measured at an unlisted temperature: a = 7.833 Å, b = 12.458 Å and c = 8.527 Å (Leitl et al., Mineralogical Magazine, 2009; COD 9013429). The relaxed volume is 2.9% larger. In the measured cell, the relaxed fractional coordinates put every atom within 0.08 Å of its measured place."], "notes_on_the_results": {"notes": ["Relaxed Ag₅SbS₄: space group Cmc2_1, 20 atoms in the primitive cell, 21.41 Å³ per atom, 6.12 g/cm³", "Neighbours: Ag1 has 3 S (1 at 2.49 and 2 at 2.56 Å) and 2 Ag at 3.26 Å [AgS₃ trigonal plane]. Ag2 has 4 S (3 at 2.53 to 2.72 and 1 at 3.12 Å) and 4 Ag at 2.95 to 3.26 Å [1 more S at 3.73 Å]. Ag3 has 4 S at 2.54 to 2.98 Å and 3 Ag (1 at 2.86, 1 at 2.95 and 1 at 3.07 Å) [AgS₄, with angles of 86 to 155°; 1 more S at 3.52 Å]. Sb has 3 S (2 at 2.49 and 1 at 2.51 Å) [SbS₃ trigonal pyramid]. S1 has 7 Ag (5 at 2.49 to 2.75 and 2 at 3.12 Å). S2 has 1 Sb at 2.51 Å and 4 Ag (2 at 2.58 and 2 at 2.72 Å). S3 has 1 Sb at 2.49 Å and 4 Ag (3 at 2.54 to 2.61 and 1 at 2.98 Å). The shortest Ag–Sb distance is 3.63 Å.", "Formation energy: −0.134 eV per atom, from fcc Ag (space group Fm-3m), rhombohedral Sb (space group R-3m) and orthorhombic S₈ (space group Fddd).", "Magnetism: no moments survive from a start with parallel spins.", "Band gap (optB88-vdW): 0.67 eV, direct, at Γ."]}, "run_times": {"this_calculation": ["VASP, optB88-vdW single point, 3 runs (20 atoms): from 2.0 min (48 k-points) to 3.4 min (64 k-points) on 32 vCPUs, summing to 8.0 min.", "The learned potential PET-OMat, finite-difference Hessian to precondition DFT's relaxation (20 atoms): 11 s on 4 vCPUs (Intel Xeon).", "VASP, optB88-vdW relaxation (20 atoms, 36 k-points, 4 steps): 8.0 min on 32 vCPUs (AMD EPYC).", "VASP, optB88-vdW single point with band energies (20 atoms, 48 k-points, bands at 81 k-points): 10 min on 32 vCPUs (AMD EPYC).", "Together these used 14 vCPU-hours."]}}